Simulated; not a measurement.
{"formula": "In2GaSn", "space_group": "P4/mmm", "property": "plasma frequency and Fermi velocity", "method": {"name": "r²SCAN", "program": "The DFT code and BoltzTraP2 26.3.1", "known_error": "In our tests on 28 metals, its plasma frequencies missed the measured ones by 13% in the median and were mostly too high, most of all in the magnets Fe and FeSn, at 1.7 and 2.6 times the measured."}, "notes": ["BoltzTraP2 interpolated the bands from 1254 irreducible k-points. The sums over the Fermi surface are at 300 K, without spin–orbit coupling. The plasma frequency is Drude's, unscreened. All electrons are taken to have one mean free path λ, which isn't calculated. Correlations that make electrons heavier are left out.", "The remaining notes are on the crystal's structure and ground state.", "r²SCAN puts grey tin, the reference for Sn, about 0.1 eV per atom too far below white tin, the metal (against the real difference in Mehl et al., arXiv:2010.07168). So a metal's formation energy can be about 0.1 eV too high for each Sn atom, as our fit to measured intermetallics also finds, with a wide scatter. That changes its energy above the hull only where elemental Sn is a competing phase."], "caution": "The crystal's structure or ground state is in some doubt; see the notes after the results.", "values": {"plasma_frequency_eV": 9.61, "rms_fermi_velocity_1e5_m_per_s": 14.0, "resistivity_times_mean_free_path_1e-16_ohm_m2": 7.9, "lowest_plasma_frequency_eV": 9.27, "highest_plasma_frequency_eV": 9.78, "resistivity_times_mean_free_path_along_best_axis_1e-16_ohm_m2": 7.72, "resistivity_times_mean_free_path_along_worst_axis_1e-16_ohm_m2": 8.29}, "structure": {"cell": {"a": 4.364, "c": 5.183}, "sites": [["In", "2e", 0, 0.5, 0.5], ["Ga", "1a", 0, 0, 0], ["Sn", "1c", 0.5, 0.5, 0]], "relaxed_in": "r²SCAN", "starting_structure": "a calculated one from the Alexandria database"}, "ground_state": {"method": "r²SCAN", "program": "dft", "energy_above_hull_meV_per_atom": 120, "magnetic_order": "none"}, "notes_on_the_results": {"notes": ["The plasma frequency is 9.78 eV in the ab plane and 9.27 along c, with a root mean square of 9.61. On their own k-mesh, these sums have 0.45 states per eV and atom at the Fermi level.", "The resistivity times λ is 7.72 × 10⁻¹⁶ Ω m² in the ab plane and 8.29 along c, with a harmonic mean of 7.90.", "The remaining notes are on the crystal's structure and ground state.", "The crystal's relaxation moved far from the starting structure."]}, "run_times": {"this_property": ["r²SCAN single point with band energies, 6 runs (4 atoms, 490 k-points): from 9 s (bands at 84 k-points) to 15 s (bands at 320 k-points) on 4 vCPUs (AMD EPYC), summing to 77 s.", "r²SCAN single point with band energies (4 atoms, 490 k-points, bands at 1,254 k-points): 11 s on 16 vCPUs (AMD EPYC).", "BoltzTraP2, band interpolation and Boltzmann transport, 4 runs (4 atoms, 5 bands): from 10 s (84 irreducible k-points) to 22 s (1,254 irreducible k-points) on 4 vCPUs (AMD EPYC), summing to 61 s.", "Together these used 12 vCPU-minutes."]}}